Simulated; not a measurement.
{"formula": "CrMoF6", "space_group": "R-3", "property": "refractive index and optical absorption", "method": {"name": "r²SCAN+U by independent particles, moved to HSE06's gap, without excitons, local fields, phonons or spin–orbit coupling", "program": "dft", "known_error": "We have no test on magnets, and in our tests on 54 other crystals with direct gaps over 1.2 eV, it missed the refractive index measured below the gap by 3% on average."}, "notes": ["Those differ slightly, which adds to the error of any difference between the runs, and can by itself fail a check.", "In a magnet one shift for all transitions is crude, and those within an ion's own shell, which colour many such crystals, are missing.", "The onsets share the error of HSE06's gap. In our tests on 44 magnetic insulators of 3d metals, HSE06 missed the measured gap, mostly an edge of absorption, by 0.7 eV on average, and was usually too wide.", "Coordinates of k are in the reciprocal axes of the conventional cell.", "The remaining notes are on the crystal's structure and ground state.", "The gap in r²SCAN+U may be too narrow, but a U on Mo or W can also open a gap in a crystal that is really a metal.", "r²SCAN+U can choose the wrong magnetic order, or give one to a crystal that really has none."], "values": {"refractive_index_at_long_wavelengths": 1.64, "electronic_permittivity": 2.7, "refractive_index_at_589_nm": 1.67, "refractive_index_at_589_nm_by_polarisation": {"across c": 1.66, "along c": 1.68}, "birefringence_at_long_wavelengths": 0.018, "birefringence_at_589_nm": 0.021, "abbe_number": 34, "onset_of_direct_absorption_at_1_per_μm_eV": 4.21, "onset_above_band_gap_eV": 1.02, "onset_of_direct_absorption_at_10_per_μm_eV": 4.6, "direct_absorption_at_589_nm_per_μm": 0, "efficiency_of_an_ideal_solar_cell_0.5_μm_thick_by_direct_absorption_percent": 0.0}, "structure": {"cell": {"a": 5.067, "c": 13.883}, "sites": [["Cr", "3a", 0, 0, 0], ["Mo", "3b", 0, 0, 0.5], ["F", "18f", 0.0156, 0.3725, 0.7467]], "relaxed_in": "r²SCAN+U (U = 1 eV on Cr and 2.7 eV on Mo)", "starting_structure": "a calculated one from the Materials Project"}, "ground_state": {"method": "r²SCAN+U", "program": "dft", "energy_above_hull_meV_per_atom": 0, "magnetic_order": "ferrimagnetic"}, "notes_on_the_results": {"notes": ["Every transition is moved up by 0.26 eV, which makes the least direct gap 4.08 eV, as in HSE06. The band gap in HSE06 is 3.20 eV, and without a phonon or the flip of a spin nothing is absorbed between the two.", "The transition across r²SCAN+U's least direct gap, at the zone-boundary point k = (0, 0.5, 1), is forbidden or nearly so: its Kane energy 2|p|²/m is under 0.01 eV. No transition at that point up to 3.0 eV higher has a mean Kane energy of 1 eV.", "The polarisations' onsets lie close together: their spread, from where one reaches 1 per μm to where all do, is 0.07 eV.", "Up to 11 eV, the mean ε₂, smoothed, has peaks of 1.3 at 4.7 eV, 1.2 at 5.1 eV, 0.79 at 6.3 eV and 3.7 at 8.7 eV.", "Sunlight (AM1.5G) offers 1.1 mA/cm² above the band gap of 3.20 eV, of which a film 500 nm thick on a mirror, with no reflection at its front, absorbs 0.0 by direct transitions. With only the radiative loss of a perfect absorber with that gap, a film's efficiency would be 0.0%."]}, "run_times": {"this_property": ["HSE06 single point (8 atoms, 4×4×4 k-mesh, spin-polarised): 11 s on 16 vCPUs (AMD EPYC).", "PBEsol+U single point (8 atoms, 3×3×3 k-mesh, spin-polarised): 5 s on 4 vCPUs (AMD EPYC).", "HSE06 single point (8 atoms, 4×4×4 k-mesh, spin-polarised): 22 s on 16 vCPUs (AMD EPYC).", "r²SCAN+U single point with independent-particle optics, 2 runs (8 atoms, 8×8×8 k-mesh, spin-polarised): 44 s (1 k-point for the optics, 25 empty bands) and 11 min (34 empty bands) on 4 vCPUs (AMD EPYC).", "Together these used 55 vCPU-minutes."]}}